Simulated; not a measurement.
{"formula": "Sn3As2Se6", "space_group": "P-3", "property": "relaxed structure and formation energy", "method": {"name": "r²SCAN+rVV10", "program": "dft"}, "notes": ["A learned potential took the relaxation's first steps, and DFT finished it. No distortion of lower symmetry was looked for, except any that an order of spins or orbitals brings, so the crystal may be unstable against one.", "The values with spin–orbit coupling rest on a further run, with no atom moved. All the others leave it out.", "The hull is built from a list of measured and predicted phases of these elements, in the same method. Most of those were relaxed by a learned potential and then loosely by DFT, which in a few left the potential's cell as it was.", "A label such as Sn1 counts that element's sites, in the structure's order.", "The formation energy is relative to grey Sn, grey As and trigonal Se.", "Our list of phases has no other structure of this formula, so none was compared."], "caution": "Some of these results are doubtful; see the notes after them.", "values": {"formation_energy_eV_per_atom": -0.235, "energy_above_hull_meV_per_atom": 128, "cohesive_energy_eV_per_atom": 3.21, "band_gap_eV": 0.0, "states_at_fermi_level_per_eV_per_atom": 0.015, "unenhanced_sommerfeld_coefficient_mJ_per_K2_per_mol_of_atoms": 0.03, "density_g_per_cm3": 5.32, "volume_Å3_per_atom": 27.79, "magnetic_order": "none", "formation_energy_with_spin_orbit_eV_per_atom": -0.228, "band_gap_with_spin_orbit_eV": 0.0, "states_at_fermi_level_with_spin_orbit_per_eV_per_atom": 0.018, "dimensions_of_bonding": 3, "is_polar": false, "nearest_neighbours_Å": {"As–Se": 2.42, "Sn–Se": 2.96}, "neighbours": {"Sn1": "6 Se at 2.96 Å [SnSe₆ octahedron, angles 86 to 94°]", "Sn2": "6 Se (3 at 3.00 and 3 at 3.06 Å) and 1 As at 3.31 Å [1 more As at 3.42 Å]", "As": "3 Se at 2.42 Å and 1 Sn at 3.31 Å", "Se": "1 As at 2.42 Å and 3 Sn (1 at 2.96, 1 at 3.00 and 1 at 3.06 Å)"}, "lowest_mixture_of_other_formulas": [{"formula": "SnSe2", "space_group": "P-3m1", "share_of_atoms": 0.818, "formation_energy_eV_per_atom": -0.443, "structure_is_from": "the Materials Project"}, {"formula": "As", "share_of_atoms": 0.182}], "energy_above_that_mixture_meV_per_atom": 128}, "structure": {"cell": {"a": 7.239, "c": 6.734}, "sites": [["Sn", "1a", 0, 0, 0], ["Sn", "2d", "1/3", "2/3", 0.4074], ["As", "2d", "1/3", "2/3", 0.9157], ["Se", "6g", 0.0805, 0.355, 0.7299]], "relaxed_in": "r²SCAN+rVV10", "before_relaxation": {"source": "a calculated one from the Alexandria database", "space_group": "P-3", "cell": {"a": 7.349, "c": 6.855}, "sites": [["Sn", "1a", 0, 0, 0], ["Sn", "2d", "1/3", "2/3", 0.4214], ["As", "2d", "1/3", "2/3", 0.9228], ["Se", "6g", 0.072, 0.3592, 0.738]]}}, "notes_on_the_results": {"notes": ["The states at the Fermi level are averaged over about 0.1 eV. The mesh of k-points doesn't resolve so few, so they and the Sommerfeld coefficient are only rough.", "Through its 6 Se, Sn1 shares corners with 12 Sn (Sn–Se–Sn 112 to 151°) and 6 As. Through its 6 Se, Sn2 shares a face with 1 As, edges with 3 Sn, and corners with 6 Sn (Sn–Se–Sn 112 to 151°) and 3 As. Through its 3 Se, As shares a face with 1 Sn, and corners with 6 Sn.", "No moments survive from a start with parallel spins.", "Any gap is under 0.05 eV, as the valence and conduction bands touch or nearly do.", "With spin–orbit coupling it has no gap, as the valence and conduction bands overlap by at least 0.02 eV. Without it there is none, as they touch.", "Its bands, in r²SCAN+rVV10, touch or overlap only slightly, and that functional can close a real gap."], "on_the_method": {"known_error": "On compounds with a large volume per atom in our tests, it missed measured formation enthalpies by 0.06 eV per atom and volumes by 1.7% on average. Its competing phases and elements may have used any of our builds. Put on one zero, their energies agreed within 0.13 meV per atom in nine of ten, but about one magnetic run in fifty ended in another state."}}, "run_times": {"relaxation_and_ground_state": ["The learned potential PET-MAD, first guess at the structure, which DFT may not use (11 atoms): 16 s on 4 vCPUs (AMD EPYC).", "r²SCAN+rVV10 single point, 2 runs (11 atoms): 11 s (150 k-points, light settings) and 15 s (4×4×4 k-mesh, spin-polarised) on 4 vCPUs (AMD EPYC).", "r²SCAN+rVV10 single point (11 atoms, 150 k-points, spin-polarised, light settings): 5 s on 16 vCPUs (AMD EPYC).", "r²SCAN+rVV10 relaxation, 2 runs (11 atoms): 13 s (392 k-points, 2 steps) and 17 s (150 k-points, 7 steps) on 16 vCPUs (AMD EPYC).", "r²SCAN+rVV10 single point with band energies, 2 runs (11 atoms, 150 k-points): 12 s (bands at 67 k-points) and 14 s (bands at 169 k-points) on 16 vCPUs (AMD EPYC).", "r²SCAN+rVV10 single point with density of states (11 atoms, 80 k-points, 640-point k-mesh for the density of states): 15 s on 16 vCPUs (AMD EPYC).", "r²SCAN+rVV10+SOC single point with density of states (11 atoms, 80 k-points, 640-point k-mesh for the density of states): 2.5 min on 16 vCPUs (AMD EPYC).", "r²SCAN+rVV10+SOC single point with band energies (11 atoms, 80 k-points, bands at 10 k-points): 13 s on 16 vCPUs (AMD EPYC).", "Together these used 67 vCPU-minutes."]}}